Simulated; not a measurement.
{"material": "amorphous Si₃₆Al₂₈Sr₂₀B₁₆ oxide", "family": "silicate glasses and oxynitrides", "design": {"base": "Si", "second": "B", "second_percent": 16, "third": "Sr", "third_percent": 20, "fourth": "Al", "fourth_percent": 28, "nitrogen": 0}, "nominal_atomic_percent": {"Al": 10.85, "B": 6.2, "O": 61.24, "Si": 13.95, "Sr": 7.75}, "method": "One cell of this glass, which learned potentials quenched from the melt and DFT then relaxed. One cell's values scatter about the glass's. Springs kept the hot anions from pairing. So fast a quench leaves more disorder than a real glass has, and the composition may really crystallise or unmix. VASP then calculated the cells in r²SCAN+rVV10 at one k-point, without spin. A cell counts as relaxed if no force is over 0.15 eV/Å. A learned potential proposes how the ions follow a strain or a field, and directions in which it slides are pinned. That can leave one cell's modulus a fifth too high. The moduli are Voigt's averages, an upper bound. Neighbours are counted within 1.32 times the cation's usual distance to its three nearest anions, and their means are over the cations. The mean bond length averages each kind of bond's median. The formation energy is from the elements' crystals and molecules, whose runs had their own cutoff and k-meshes, with no correction. The electrons' responses are plain r²SCAN's. The spectrum is of independent electrons on a finer mesh, with the empty bands raised by HSE06's shift. Tauc's line is fitted where α is 30,000 to 200,000 per cm, and no gap is given where it ends well below the cells' lowest transitions. The index is at 633 nm, from ε∞ in a finite field, with that spectrum's dispersion.", "check_against_measurements": {"summary": "Against measurements on dense films and bulk glasses of oxides and oxynitrides, this method's mean error, and its root-mean-square error in a change, were: density 1% low and 5% (45 cases); Young's modulus 18% low and 21% (29 cases); index 1% high and 3% (34 cases); dielectric constant κ 3% low and 37% (76 cases); Tauc gap 13% low and 23% (31 cases, and 1 with no value). Over amorphous materials of all sorts, they were 1% high and 2% for 50 bond lengths, and 1% high and 13% for 53 coordination numbers. No formation energy or thermal conductivity was compared.", "properties": {"density": {"bar": "met", "least_change_taken_as_resolved": "12%"}, "Young's modulus": {"bar": "missed, with an error in a change of 21% (23% among films), against a bar of 11% and 64% for predicting no change", "least_change_taken_as_resolved": "26%"}, "refractive index": {"bar": "missed, with an error in a change of 4.1% among films, against a bar of 3.5% and 19% for predicting no change", "least_change_taken_as_resolved": "7%"}, "dielectric constant κ": {"bar": "missed, with an error in a change of 37% (45% among films), against a bar of 15% and 90% for predicting no change", "least_change_taken_as_resolved": "57%"}, "Tauc gap": {"bar": "missed, with an error in a change of 23%, against a bar of 9% and 39% for predicting no change", "least_change_taken_as_resolved": "26%"}, "mean bond length": {"bar": "missed, with an error in a change of 2.7% among films, against a bar of 2% and 22% for predicting no change", "least_change_taken_as_resolved": "4%"}, "mean coordination number": {"bar": "missed, with an error in a change of 13% (15% among films), against a bar of 10% and 69% for predicting no change", "least_change_taken_as_resolved": "17%"}}}, "atoms_in_the_cell": {"Al": 12, "B": 6, "O": 63, "Si": 14, "Sr": 8}, "density_g_per_cm3": 2.818, "youngs_modulus_gpa": 62.922, "mean_coordination": 4.45, "mean_bond_length_angstrom": 1.938, "formation_energy_ev_per_atom": -3.062, "static_dielectric_constant": 5.995, "refractive_index": 1.554, "tauc_gap_ev": 6.356, "bulk_modulus_gpa": 46.105, "shear_modulus_gpa": 24.723, "electronic_dielectric_constant": 2.382, "hse06_gap_between_levels_at_gamma_ev": 4.514, "failures": [], "structure_from_the_learned_potential": {"cubic_cell_side_angstrom": 11.372, "positions_angstrom": {"Al": [[3.843, 5.195, 7.107], [0.621, 6.128, 10.151], [6.822, 10.332, 3.688], [6.041, 1.482, 11.073], [0.193, 9.925, 1.259], [2.128, 5.293, 3.564], [7.313, 3.754, 9.099], [7.836, 6.189, 4.867], [1.111, 0.607, 3.206], [4.639, 8.174, 8.04], [9.313, 6.619, 0.681], [0.919, 5.206, 7.144]], "B": [[10.339, 8.205, 2.668], [2.837, 1.001, 5.582], [1.886, 10.97, 9.62], [10.122, 4.432, 0.317], [6.848, 10.509, 10.582], [6.364, 4.18, 6.533]], "O": [[9.281, 6.476, 7.959], [4.36, 4.784, 8.709], [7.472, 2.399, 2.359], [10.918, 0.297, 4.023], [9.062, 4.828, 1.124], [8.179, 9.929, 6.947], [5.327, 2.758, 3.773], [10.707, 4.559, 6.611], [2.354, 4.328, 7.109], [7.06, 8.981, 2.597], [2.194, 5.859, 10.663], [7.215, 5.024, 5.98], [11.327, 10.438, 6.467], [11.251, 10.023, 10.895], [10.021, 10.739, 1.792], [1.487, 10.735, 2.01], [2.571, 5.185, 1.86], [0.41, 7.733, 9.603], [3.793, 1.978, 5.874], [5.607, 9.917, 10.801], [7.959, 7.832, 5.466], [7.27, 0.219, 11.23], [4.579, 5.315, 0.01], [2.35, 0.377, 6.72], [6.165, 9.788, 5.207], [6.552, 3.355, 7.563], [2.413, 0.758, 4.354], [1.576, 10.166, 8.553], [0.875, 1.966, 2.193], [7.457, 6.928, 0.783], [8.456, 10.992, 4.071], [2.559, 6.823, 4.478], [7.013, 6.321, 3.303], [6.236, 8.153, 7.351], [11.344, 8.247, 1.797], [2.861, 3.377, 11.107], [4.976, 4.265, 6.013], [0.105, 5.116, 8.752], [9.876, 9.306, 8.741], [10.479, 3.208, 0.039], [6.669, 5.31, 9.745], [7.557, 9.991, 9.504], [3.079, 4.054, 4.307], [9.883, 3.113, 4.664], [9.528, 5.852, 4.699], [3.663, 7.014, 6.928], [10.232, 9.027, 3.783], [6.884, 2.83, 10.468], [9.194, 0.534, 8.412], [2.256, 9.099, 6.164], [4.921, 7.228, 9.482], [5.205, 1.925, 1.21], [10.723, 5.662, 11.286], [5.878, 0.244, 3.094], [9.037, 3.895, 8.736], [2.903, 10.504, 10.509], [9.502, 7.975, 10.922], [4.369, 9.834, 8.451], [1.451, 0.866, 9.809], [0.515, 4.915, 4.206], [4.783, 0.817, 9.924], [9.254, 7.385, 2.35], [1.029, 6.85, 6.611]], "Si": [[7.044, 8.938, 6.204], [8.713, 10.409, 8.415], [10.474, 4.569, 4.88], [10.663, 8.746, 10.08], [6.044, 1.757, 2.643], [4.412, 10.567, 9.878], [2.947, 4.87, 0.32], [9.863, 10.612, 3.394], [1.469, 10.364, 6.934], [9.915, 5.043, 8.081], [7.503, 7.501, 2.308], [2.356, 7.5, 5.904], [4.24, 3.187, 4.867], [5.066, 5.671, 9.864]], "Sr": [[3.125, 2.493, 8.795], [7.563, 7.509, 9.445], [10.275, 8.178, 6.318], [10.431, 1.094, 10.417], [9.703, 1.027, 6.008], [6.644, 4.442, 1.212], [9.905, 2.401, 2.383], [2.714, 1.288, 0.829]]}}, "structure_relaxed_by_dft": {"cubic_cell_side_angstrom": 11.365, "positions_angstrom": {"Al": [[3.842, 5.196, 7.113], [0.622, 6.117, 10.135], [6.804, 10.322, 3.682], [6.028, 1.489, 11.084], [0.217, 9.903, 1.263], [2.134, 5.292, 3.559], [7.314, 3.755, 9.102], [7.834, 6.189, 4.854], [1.107, 0.611, 3.207], [4.635, 8.17, 8.044], [9.315, 6.619, 0.674], [0.92, 5.199, 7.129]], "B": [[10.328, 8.196, 2.675], [2.835, 1.009, 5.584], [1.876, 10.95, 9.612], [10.114, 4.428, 0.308], [6.839, 10.501, 10.588], [6.371, 4.183, 6.531]], "O": [[9.274, 6.484, 7.957], [4.362, 4.78, 8.71], [7.477, 2.391, 2.357], [10.899, 0.312, 4.014], [9.063, 4.827, 1.13], [8.175, 9.915, 6.944], [5.357, 2.758, 3.8], [10.694, 4.567, 6.6], [2.357, 4.325, 7.097], [7.048, 8.977, 2.588], [2.196, 5.842, 10.645], [7.221, 5.021, 5.963], [11.303, 10.446, 6.459], [11.279, 10.009, 10.892], [10.03, 10.71, 1.785], [1.498, 10.714, 2.038], [2.55, 5.175, 1.849], [0.419, 7.723, 9.589], [3.796, 1.984, 5.878], [5.602, 9.89, 10.797], [7.948, 7.826, 5.458], [7.248, 0.218, 11.248], [4.582, 5.301, 0.019], [2.347, 0.379, 6.721], [6.154, 9.783, 5.205], [6.563, 3.354, 7.561], [2.401, 0.779, 4.354], [1.558, 10.149, 8.543], [0.87, 1.957, 2.175], [7.455, 6.924, 0.766], [8.436, 10.988, 4.054], [2.564, 6.818, 4.472], [7.012, 6.309, 3.291], [6.229, 8.147, 7.356], [11.344, 8.229, 1.811], [2.872, 3.359, 11.089], [4.975, 4.273, 6.022], [0.108, 5.111, 8.738], [9.878, 9.312, 8.737], [10.466, 3.202, 0.022], [6.674, 5.309, 9.744], [7.559, 10.001, 9.506], [3.102, 4.058, 4.284], [9.867, 3.12, 4.656], [9.527, 5.859, 4.682], [3.658, 7.014, 6.931], [10.214, 9.025, 3.788], [6.868, 2.832, 10.467], [9.186, 0.548, 8.402], [2.239, 9.102, 6.144], [4.923, 7.225, 9.483], [5.199, 1.947, 1.223], [10.713, 5.662, 11.264], [5.86, 0.246, 3.093], [9.036, 3.896, 8.739], [2.89, 10.479, 10.507], [9.508, 7.981, 10.916], [4.356, 9.831, 8.445], [1.449, 0.861, 9.795], [0.527, 4.908, 4.215], [4.774, 0.804, 9.947], [9.239, 7.388, 2.342], [1.032, 6.846, 6.61]], "Si": [[7.035, 8.929, 6.202], [8.709, 10.41, 8.408], [10.469, 4.573, 4.874], [10.671, 8.743, 10.067], [6.042, 1.759, 2.651], [4.402, 10.545, 9.883], [2.949, 4.854, 0.314], [9.85, 10.612, 3.389], [1.455, 10.363, 6.926], [9.908, 5.046, 8.072], [7.49, 7.497, 2.295], [2.358, 7.5, 5.898], [4.253, 3.197, 4.875], [5.069, 5.666, 9.866]], "Sr": [[3.127, 2.483, 8.784], [7.563, 7.516, 9.441], [10.267, 8.18, 6.309], [10.434, 1.084, 10.415], [9.671, 1.037, 5.999], [6.645, 4.447, 1.23], [9.903, 2.419, 2.375], [2.713, 1.278, 0.826]]}}, "run_times": ["melt and quench on the learned potential PET-MAD-S 1.6 (with VASP's single points, to correct its pressure), 6 runs (98 to 103 atoms): 2,987 to 7,414 s each on 4 vCPUs (AMD EPYC, Intel Xeon).", "r²SCAN+rVV10 relaxation in VASP, 6 runs (98 to 103 atoms): 221 to 1,340 s each on 16 vCPUs (AMD EPYC, Intel Xeon).", "r²SCAN response to a field in VASP, 4 runs (98 to 103 atoms): 639 to 2,129 s each on 16 vCPUs (AMD EPYC, Intel Xeon).", "r²SCAN+rVV10 force constants in VASP, 4 runs (98 to 103 atoms): 621 to 1,193 s each on 16 vCPUs (AMD EPYC, Intel Xeon).", "r²SCAN+rVV10 elastic constants in VASP, 6 runs (98 to 103 atoms): 753 to 1,710 s each on 16 vCPUs (AMD EPYC, Intel Xeon).", "HSE06 levels in VASP, 4 runs (98 to 103 atoms): 121 to 258 s each on 16 vCPUs (AMD EPYC, Intel Xeon).", "r²SCAN optical spectrum in VASP, 4 runs (98 to 103 atoms): 548 to 666 s each on 16 vCPUs (AMD EPYC, Intel Xeon).", "r²SCAN response to a field in VASP (again, by damped steps, as the Born charges had missed their sum rule), 2 runs (101 to 103 atoms): 1,141 to 2,745 s each on 16 vCPUs (AMD EPYC, Intel Xeon)."]}